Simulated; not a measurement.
{"formula": "LaTiOSe2", "space_group": "C2/m", "property": "magnetic ground state among collinear orders", "method": {"name": "r²SCAN", "program": "dft", "known_error": "On insulators without a U in our tests, it told rightly whether a magnet has a net moment or is an antiferromagnet in 124 of 135, missed measured ordered moments by 0.4 μB on average, and gave an order to 9 of 22 that really have none. Its competing phases and elements may have used any of our builds. Put on one zero, their energies agreed within 0.13 meV per atom in nine of ten, but about one magnetic run in fifty ended in another state."}, "notes": ["The moments are spins alone, and a site's is that within a sphere whose radius is about 0.4 of its atom's shortest bond.", "A label such as Ti1 counts that element's sites, in the structure's order."], "caution": "Some of these results are doubtful; see the notes after them.", "values": {"magnetic_order": "ferrimagnetic", "net_moment_μB_per_formula_unit": 0.5, "magnetisation_T": 0.059, "site_moments_μB": {"Ti1": 0.78, "Ti2": [0.59, -0.59]}, "list_of_orders": [{"order": "spins opposed in all of the Ti1–Ti1 pairs at 3.96 Å, all of the Ti2–Ti2 pairs at 3.96 Å, half of the Ti1–Ti2 pairs at 4.71 Å, half of the Ti1–Ti1 pairs at 6.19 Å and all of the Ti1–Ti2 pairs at 7.23 Å", "energy_meV_per_magnetic_atom": -3.6}, {"order": "spins opposed in none of the Ti1–Ti1 pairs at 3.96 Å, none of the Ti2–Ti2 pairs at 3.96 Å, none of the Ti1–Ti2 pairs at 4.71 Å, all of the Ti1–Ti1 pairs at 6.19 Å and all of the Ti1–Ti2 pairs at 7.23 Å", "energy_meV_per_magnetic_atom": -3.5}, {"order": "spins opposed in all of the Ti1–Ti1 pairs at 3.96 Å, all of the Ti2–Ti2 pairs at 3.96 Å, half of the Ti1–Ti2 pairs at 4.71 Å, half of the Ti1–Ti1 pairs at 6.19 Å and none of the Ti1–Ti2 pairs at 7.23 Å", "energy_meV_per_magnetic_atom": -3.2}, {"order": "parallel spins", "energy_meV_per_magnetic_atom": 0}]}, "structure": {"cell": {"a": 11.735, "b": 3.939, "c": 8.582, "beta": 90.55}, "sites": [["La", "4i", 0.2294, 0, 0.3007], ["Ti", "2a", 0, 0, 0], ["Ti", "2d", 0, 0.5, 0.5], ["O", "4i", 0.3391, 0, 0.5579], ["Se", "4i", 0.0517, 0, 0.7017], ["Se", "4i", 0.3584, 0, 0.9581]], "relaxed_in": "r²SCAN", "starting_structure": "a calculated one, made by putting other elements into a structure from the Materials Project or the Crystallography Open Database and relaxing it with the learned potential PET-OMat"}, "ground_state": {"method": "r²SCAN", "program": "dft", "energy_above_hull_meV_per_atom": 17}, "notes_on_the_results": {"notes": ["By their coarse meshes of k-points, the list's energies can be several meV off.", "Spins are opposed in all of the Ti2–Ti2 pairs at 3.94 Å and in half of the Ti1–Ti2 pairs at 4.72 Å.", "This is the lowest state found from 11 collinear starts and from another calculation's result. The list's distances and energies, per Ti, are from rougher runs with fewer k-points, on the structure relaxed from parallel spins. The order that ends lowest has none of Ti1–Ti1 at 3.96 Å, all of Ti2–Ti2 at 3.96 Å, half of Ti1–Ti2 at 4.71 Å, none of Ti1–Ti1 at 6.19 Å and half of Ti1–Ti2 at 7.23 Å opposed. With the two compared states relaxed and with the full k-points, this state lies 9.0 meV per Ti below parallel spins. The order that is lowest in the list ends 3.9 meV per Ti above this one. The list leaves out further states.", "Without a U, the gap in r²SCAN of a compound with moments on an open d shell can be several times too narrow.", "The search for the ground state also went on from the structure and moments of another calculation of this crystal, which had ended lower than its usual starts, and whose times aren't counted here.", "An antiferromagnet with a longer period may be lower."]}}